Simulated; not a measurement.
{"fragment": "O", "formula": "O", "covered_by": "(Cp)*, 2 in the cell, or 1.2 a nm²", "abbreviations": {"Cp": "cyclopentadienyl, C5H5"}, "face": "Ir(111)", "about": "Part of a network of reactions for the thermal atomic layer deposition of Ir on itself. The slab was cut from the crystal at rev-vdW-DF2's lattice (a = 3.859 Å), and is 11.1 Å thick, with its lowest 67% of atoms held. In rev-vdW-DF2's tests of this slab with Cl, CO and an adatom, a finer k-mesh than the energies' moved an energy of adsorption by up to 0.02 eV (1.0%), a wider cell (where the site was the same) by 0.05 eV (2.3%), and more held layers by 0.06 eV (2.9%), where the percentages are of those energies' mean size.", "method": "Plane-wave PAW DFT in our DFT code. rev-vdW-DF2 made the structures and vibrations, from starts that learned potentials proposed, and r²SCAN+rVV10, optB88-vdW and RPBE are single points on those structures. optB88-vdW is close kin to rev-vdW-DF2, so their agreement shows little. RPBE has no dispersion, so it binds large fragments too weakly, to the slab and to each other. A star marks what is adsorbed. Energies are electronic, with no zero-point energy unless they say so. PET-MAD ran with D3 dispersion. The slab is Ir150, with its lowest 100 atoms held, in a cell of 1.61 nm² by 27.5 Å, with a dipole correction. Its k-mesh is 2×2 shifted for structures and 3×3 shifted for energies, which are extrapolated from a Gaussian smearing of 0.2 eV. Each energy had a search for lower electronic states. rev-vdW-DF2's also tested for a magnet, and the other methods have spin only where it found one. In a bond or a structure the slab's atoms are marked (s) and the layer's (l), and z is from the slab's highest atom under the layer alone. Atoms count as bonded within 1.22 times the sum of their covalent radii plus 0.1 Å, and hollows of different stacking aren't told apart. Wavenumbers are with the slab held still, so by the reduced mass the stretch of a bond to one of its atoms is too low, by up to about half where that atom is much the lighter. The layer is held still too, so the stretch of a heavy atom's bond to one of its light atoms can be several times too low. The layer's copies are spectators, and whatever the equation names is added to them. Every structure has that same count, which stay whole on the slab but are arranged anew, and its energy is taken against the layer alone, as its own search arranged it, which needn't be the lowest way. What is added can squeeze the spectators into the rest of a small cell, which can cost more than on a wide face at this coverage. Only a metal atom that is added, bare or in a complex, may bond to spectators, and not if one of its ligands is their like. Any other bond to one counts as another species, and so as another step. Whether such a layer would form, or last at a process's temperature, isn't tested here.", "the_layer_alone_in_rev-vdW-DF2": {"copies_by_their_bonds": {"C to 1 Ir (×5)": 2}}, "known_errors": ["Against 9 binding energies of H, O and small molecules on Ru, Rh and Ir, derived from measurements, the mean absolute error was 0.33 eV (29% of the mean size) in rev-vdW-DF2, 0.49 (43%) in r²SCAN+rVV10, 0.33 (29%) in optB88-vdW and 0.29 (25%) in RPBE. In rev-vdW-DF2, all of them were too strong. RPBE's error is mostly that of NH₃ and two alkanes, which it binds too weakly or not at all. In rev-vdW-DF2, 7 differences between them of over 0.2 eV (0.61 on average) were 25% off, and 100% had the right sign. So rev-vdW-DF2 missed our pass mark (0.2 eV and 25%, with differences under 50% off and 85% right in sign). Trends between faces are barely tested. No measured case had a halogen, a precursor or a large ligand, or was on Mo or a compound.", "That check is of clean faces. Among spectators only two values were checked, water's binding among O on Ru and CO's barrier to burning among O on Rh (with 0.44 of a layer, against the measured 0.5), and the mean absolute error was 0.18 eV (20% of the mean size) in rev-vdW-DF2, 0.33 (37%) in r²SCAN+rVV10, 0.18 (21%) in optB88-vdW and 0.27 (30%) in RPBE. These are too few for a pass.", "A lower arrangement may exist. A fragment that is no step's reactant has seldom had such a start.", "Of 161 random states and tops on covered faces, a search twice as long from another seed found one lower by over 0.1 eV for 29 (18%), by 1.12 eV at most, and only a higher one for 25. It found one for 1 of the 2 that had none.", "In 14 random cases with no spin in the narrower cells, VASP's r²SCAN+rVV10 gave the saddles' heights over their two ends within 0.008 eV of this program's on average (1.0% of their mean size), and 0.04 eV at worst."], "search": "The learned potential PET-MAD relaxed 73 starts, and then 32 changes to the lowest. Some were set aside, as a spectator broke up (5 starts); it bonded to a spectator (2 starts). Another learned potential relaxed the lowest again. DFT relaxed 4 of the proposed structures.", "reaction": "H2O(g) → O* + H2(g)", "its_energy_eV": {"covered": {"rev-vdW-DF2": 0.48, "r²SCAN+rVV10": 0.46, "optB88-vdW": 0.43, "RPBE": 0.89, "range": "0.46 eV, 81% of their mean size (0.05 eV without RPBE)", "signs": "agree"}, "clean": {"rev-vdW-DF2": 0.44, "r²SCAN+rVV10": 0.42, "optB88-vdW": 0.4, "RPBE": 0.85}}, "rise_from_the_clean_face_eV": {"rev-vdW-DF2": 0.03, "r²SCAN+rVV10": 0.03, "optB88-vdW": 0.03, "RPBE": 0.04, "range": "0.01 eV, of values near zero (0.00 eV without RPBE)", "signs": "too near zero to tell"}, "in_rev-vdW-DF2": {"bonded": "O to 3 Ir", "bonded_on_the_clean_face": "O to 3 Ir", "bonds_to_the_slab_Å": {"O1–Ir(s)": [2.05, 2.06, 2.07]}, "bader_charge_e": -0.8, "work_function_eV": {"the_layer_alone": 4.5, "with_it": 4.52}, "wavenumbers_cm-1": "333 354 487", "to_the_nearest_spectators_Å": ["O1–H(l) 2.37", "O1–H(l) 4.08"], "structure_Å": "O1 0.00 0.00 1.16; Ir(s) -1.39 0.77 -0.16; Ir(s) 0.01 -1.60 -0.13; Ir(s) 1.38 0.81 -0.13; H(l) -0.60 1.93 2.40; H(l) 3.78 0.65 2.55"}, "notes": ["Some of the clean face's values are from a cell of another width."], "run_times": ["a search for a fragment's layers with the learned potential PET-MAD (230 atoms): 4,885 s on 16 vCPUs (AMD EPYC).", "anneals by molecular dynamics, and relaxations with a learned potential, and not DFT (170 atoms): 148 s on one shared H100.", "relaxations with a learned potential, and not DFT, 2 runs (170 to 171 atoms): 1 s each on one shared H100.", "rev-vdW-DF2 relaxation of a slab in our DFT code, 8 runs (170 to 171 atoms): 185 to 735 s each on 16 vCPUs (AMD EPYC, Intel Xeon).", "a run of our DFT code that needed more memory, 3 runs (170 to 171 atoms): 264 to 360 s each on 16 vCPUs (AMD EPYC).", "rev-vdW-DF2 single point on a slab in our DFT code, with a search for lower electronic states, 3 runs (170 to 171 atoms): 761 to 1,523 s each on 32 vCPUs (AMD EPYC, Intel Xeon).", "a search for a fragment's poses with the learned potential PET-MAD (151 atoms): 61 s on 16 vCPUs (AMD EPYC).", "a search for a fragment's poses among spectators with the learned potential PET-MAD (171 atoms): 308 s on 16 vCPUs (AMD EPYC).", "r²SCAN+rVV10 single point on a slab in our DFT code, with a search for lower electronic states, 2 runs (170 to 171 atoms): 668 to 979 s each on 16 vCPUs (AMD EPYC, Intel Xeon).", "optB88-vdW single point on a slab in our DFT code, with a search for lower electronic states, 2 runs (170 to 171 atoms): 378 to 434 s each on 16 vCPUs (AMD EPYC, Intel Xeon).", "RPBE single point on a slab in our DFT code, with a search for lower electronic states, 2 runs (170 to 171 atoms): 190 to 276 s each on 16 vCPUs (AMD EPYC, Intel Xeon).", "rev-vdW-DF2 single point on a slab in our DFT code, with a search for lower electronic states (170 atoms): 138 s on 16 vCPUs (AMD EPYC).", "rev-vdW-DF2 force constants of an adsorbate by finite differences in our DFT code (171 atoms): 303 s on 16 vCPUs (AMD EPYC)."]}